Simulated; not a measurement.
{"series": "Cu(hfac)(vtms)* + H* → Cu(vtms)* + Hhfac* (vtms is vinyltrimethylsilane, SiC5H12) (Hhfac is hexafluoroacetylacetone (enol), C5H2O2F6) (hfac is hexafluoroacetylacetonate, C5HO2F6) on θ-CuAl₂(001)", "what_changes": "the layer that covers the face", "about": "These values are gathered from the members' own records, and the series may have further members that aren't given here. A pair of members is compared in the methods that have both. The methods disagree on it if two put it in opposite orders, each by more than any stated margin, and it's otherwise too close to tell if one is within that margin. Signs are counted likewise. A percentage is null where the mean size is within the margin. Agreement between methods doesn't show that they're right.", "quantities": [{"quantity": "the top above the reactants, in eV", "methods_and_checks": ["Plane-wave PAW DFT. rev-vdW-DF2 made the structures and vibrations, from starts that learned potentials proposed, and r²SCAN+rVV10, optB88-vdW and RPBE are single points on those structures. optB88-vdW is close kin to rev-vdW-DF2, so their agreement shows little. RPBE has no dispersion, so it binds large fragments too weakly, to the slab and to each other. A star marks what is adsorbed. Energies are electronic, with no zero-point energy unless they say so. PET-MAD ran with D3 dispersion. A covered cell keeps its whole layer, and no barrier to getting through that is counted. Against 15 barriers of small molecules on Ru, Rh, Ir and NiAl, derived from measurements (three are those of functionals that match molecular beams, one of them RPBE), the mean absolute error was 0.41 eV (46% of the mean size) in rev-vdW-DF2, 0.50 (55%) in r²SCAN+rVV10, 0.35 (39%) in optB88-vdW and 0.16 (18%) in RPBE. On average rev-vdW-DF2 put the 7 from the gas 0.56 eV (77%) too low, the 5 splittings on the surface 0.29 eV (31%) too low and the 3 recombinations 0.28 eV (22%) too high. In rev-vdW-DF2, 29 differences between them of over 0.2 eV (0.87 on average) were 58% off, and 86% had the right sign. So rev-vdW-DF2 missed our pass mark (0.2 eV and 25%, with differences under 50% off and 85% right in sign). RPBE met it. Trends between faces are barely tested. No measured case had a halogen, a precursor or a large ligand, or was on Mo or a silicide. That check is of clean faces. Among spectators only two values were checked, water's binding among O on Ru and CO's barrier to burning among O on Rh (with 0.44 of a layer, against the measured 0.5), and the mean absolute error was 0.18 eV (20% of the mean size) in rev-vdW-DF2, 0.33 (37%) in r²SCAN+rVV10, 0.18 (21%) in optB88-vdW and 0.27 (30%) in RPBE. These are too few for a pass."], "members": [{"member": "none", "note": "On the lowest proposed path DFT couldn't converge this step's saddle, so the barrier is only an estimate, which may be too high or too low.", "rev-vdW-DF2": 0.81, "r²SCAN+rVV10": 0.81, "optB88-vdW": 0.98, "RPBE": 0.98}, {"member": "H*, 25 in the cell, or 13.7 a nm²", "note": "Its own record lists doubts. ", "r²SCAN+rVV10": 2.09, "optB88-vdW": 2.04, "RPBE": 1.9}]}]}